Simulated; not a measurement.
{"formula": "La2Ir4SbAs3", "space_group": "P-4m2", "property": "Mössbauer parameters", "of": {"nucleus": "193Ir"}, "method": {"name": "r²SCAN", "program": "dft", "known_error": "These runs use's own PAW data, which differ from the ground state's."}, "notes": ["Spin–orbit coupling is left out, which can move the gradients at and beside Ir and Sb. In our tests it moved some heavy elements' by next to nothing, and Bi's in Bi₂Se₃ by over half."], "values": {"sites": {"Ir1": {"isomer_shift_mm_per_s": -1.2, "quadrupole_splitting_mm_per_s": -3.39, "Vzz_1e21_V_per_m2": -22.0, "asymmetry": 0, "Vzz_axis": "along c"}, "Ir2": {"isomer_shift_mm_per_s": -1.22, "quadrupole_splitting_mm_per_s": -3.23, "Vzz_1e21_V_per_m2": -21.0, "asymmetry": 0, "Vzz_axis": "along c"}, "Ir3": {"isomer_shift_mm_per_s": -0.04, "quadrupole_splitting_mm_per_s": 1.52, "Vzz_1e21_V_per_m2": 9.31, "asymmetry": 0.61, "Vzz_axis": "at right angles to c"}}, "mean_isomer_shift_mm_per_s": -0.63}, "structure": {"cell": {"a": 4.315, "c": 10.445}, "sites": [["La", "2g", 0, 0.5, 0.2418], ["Ir", "1a", 0, 0, 0], ["Ir", "1b", 0.5, 0.5, 0], ["Ir", "2g", 0, 0.5, 0.6329], ["Sb", "1c", 0.5, 0.5, 0.5], ["As", "1d", 0, 0, 0.5], ["As", "2g", 0, 0.5, 0.8659]], "relaxed_in": "r²SCAN", "starting_structure": "a calculated one from the Alexandria database"}, "ground_state": {"method": "r²SCAN", "program": "dft", "energy_above_hull_meV_per_atom": 91, "magnetic_order": "none"}, "notes_on_the_results": {"notes": ["The parameters are for atoms at rest. Velocities are for the γ ray of 73 keV. The splitting has the sign of eQVzz, for the ground level's tabulated quadrupole moment Q of +751 mb (Stone, IAEA, INDC(NDS)-0833, 2021). A site's number counts its element's sites in the structure's order.", "By Löwdin's projections in the DFT code, Ir1's d orbitals hold 8.06 electrons, and dxy + dx²−y² − (dxz + dyz)/2 − dz² is −0.19, with z along the axis of Vzz; Ir2's d orbitals hold 8.07 electrons, and dxy + dx²−y² − (dxz + dyz)/2 − dz² is −0.19, with z along the axis of Vzz; Ir3's d orbitals hold 8.18 electrons, and dxy + dx²−y² − (dxz + dyz)/2 − dz² is +0.03, with z along the axis of Vzz. These counts move charge from anions to cations, so they compare only between sites with like neighbours, and to about 0.03 electron. A positive imbalance makes Vzz more positive, but uneven p orbitals, which aren't counted, often outweigh it.", "The isomer shift is against Ir metal, from the density at the nucleus by a straight line that is fitted to the measured shifts of 7 sites. So few sites make the known error itself unsure, and five of them are complex ions, which we calculated in salts of our own choice."]}, "run_times": {"this_property": ["r²SCAN single point with electric field gradients (10 atoms, 2,000 k-points): 3.4 min on 4 vCPUs (Intel Xeon).", "r²SCAN single point with electric field gradients on a coarser k-mesh as a check (10 atoms, 968 k-points): 43 s on 4 vCPUs (Intel Xeon).", "r²SCAN single point (10 atoms, 432 k-points): 43 s on 4 vCPUs (AMD EPYC).", "Together these used 19 vCPU-minutes."]}}